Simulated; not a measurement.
{"formula": "Mg3Ru3Ga2B", "space_group": "P-62m", "property": "plasma frequency and Fermi velocity", "method": {"name": "r²SCAN", "program": "The DFT code and BoltzTraP2 26.3.1", "known_error": "In our tests on 28 metals, its plasma frequencies missed the measured ones by 13% in the median and were mostly too high, most of all in the magnets Fe and FeSn, at 1.7 and 2.6 times the measured."}, "notes": ["BoltzTraP2 interpolated the bands from 880 irreducible k-points. The sums over the Fermi surface are at 300 K, without spin–orbit coupling. The plasma frequency is Drude's, unscreened. All electrons are taken to have one mean free path λ, which isn't calculated. Correlations that make electrons heavier are left out."], "values": {"plasma_frequency_eV": 3.07, "rms_fermi_velocity_1e5_m_per_s": 3.21, "resistivity_times_mean_free_path_1e-16_ohm_m2": 21.1, "lowest_plasma_frequency_eV": 2.64, "highest_plasma_frequency_eV": 3.78, "resistivity_times_mean_free_path_along_best_axis_1e-16_ohm_m2": 11.8, "resistivity_times_mean_free_path_along_worst_axis_1e-16_ohm_m2": 34.7}, "structure": {"cell": {"a": 6.806, "c": 3.11}, "sites": [["Mg", "3f", 0.3712, 0, 0], ["Ru", "3g", 0.7513, 0, 0.5], ["Ga", "2d", "1/3", "2/3", 0.5], ["B", "1a", 0, 0, 0]], "relaxed_in": "r²SCAN", "starting_structure": "a calculated one from the Alexandria database"}, "ground_state": {"method": "r²SCAN", "program": "dft", "energy_above_hull_meV_per_atom": 54, "magnetic_order": "none"}, "notes_on_the_results": {"notes": ["The plasma frequency is 2.64 eV in the ab plane and 3.78 along c, with a root mean square of 3.07. On their own k-mesh, these sums have 0.49 states per eV and atom at the Fermi level.", "The resistivity times λ is 34.7 × 10⁻¹⁶ Ω m² in the ab plane and 11.8 along c, with a harmonic mean of 21.1."]}, "run_times": {"this_property": ["r²SCAN single point with band energies, 2 runs (9 atoms, 468 k-points): 22 s (bands at 64 k-points) and 32 s (bands at 154 k-points) on 4 vCPUs (AMD EPYC).", "r²SCAN single point with band energies, 5 runs (9 atoms, 468 k-points): from 11 s (bands at 360 k-points) to 21 s (bands at 880 k-points) on 16 vCPUs (AMD EPYC), summing to 77 s.", "BoltzTraP2, band interpolation and Boltzmann transport, 4 runs (9 atoms, 5 bands): from 4 s (64 irreducible k-points) to 10 s (880 irreducible k-points) on 4 vCPUs (AMD EPYC), summing to 24 s.", "Together these used 26 vCPU-minutes."]}}